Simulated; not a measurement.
{"formula": "Mg3HfFe8", "space_group": "R3m", "property": "magnetocrystalline anisotropy and orbital moments", "method": {"name": "r²SCAN with spin–orbit coupling, in the projected form, by second variation, summed by tetrahedra, without the spins' canting", "program": "dft", "known_error": "On 20 ferromagnetic metals in our tests, given their measured structures and orders, it had the measured easy direction for 16 and the anisotropy constant within a factor of two for 10, but another order can reverse its sign. r²SCAN has no unique form for spins that can tilt. On 60 random magnets with small cells, in the DFT code but with smearing, older PAW data and coarser k-meshes, the spin–orbit part in its multicollinear form, which we trust less, differed from the projected form's by a median of 21%, and had the other sign for 6."}, "notes": ["The anisotropy is for 0 K, and includes the dipolar energy. We haven't tested the orbital moments against measurements.", "An element's sites are numbered as they come in the structure.", "The remaining notes are on the crystal's structure and ground state.", "r²SCAN puts the magnetic metals Cr, Fe and Co too low in energy beside many of their compounds, so one that has been made can seem unstable, most of all where that element is among its competing phases.", "r²SCAN can give a metal moments that are too large, or that the real one lacks, and can choose the wrong order."], "caution": "Some of these results are doubtful; see the notes after them.", "values": {"anisotropy_constant_MJ_per_m3": 0.093, "anisotropy_energy_meV_per_magnetic_atom": 0.012, "easy_axis": "c", "direction_is_clear_of_the_k_point_error": false, "spin_magnetisation_T": 1.23, "orbital_moments_μB": {"spins along c": {"Hf": -0.053, "Fe1": 0.054, "Fe2": 0.052, "Fe3": 0.058, "Fe4": 0.045}, "spins along a": {"Hf": -0.057, "Fe1": 0.055, "Fe2": 0.051, "Fe3": 0.052, "Fe4": 0.056}}}, "structure": {"cell": {"a": 4.956, "c": 24.304}, "sites": [["Mg", "3a", 0, 0, 0], ["Mg", "3a", 0, 0, 0.1246], ["Mg", "3a", 0, 0, 0.4978], ["Hf", "3a", 0, 0, 0.6232], ["Fe", "3a", 0, 0, 0.3107], ["Fe", "3a", 0, 0, 0.8118], ["Fe", "9b", 0.1661, 0.8339, 0.8952], ["Fe", "9b", 0.1676, 0.8324, 0.3944]], "relaxed_in": "r²SCAN", "starting_structure": "a calculated one from the Alexandria database"}, "ground_state": {"method": "r²SCAN", "program": "dft", "energy_above_hull_meV_per_atom": 123, "magnetic_order": "ferrimagnetic"}, "notes_on_the_results": {"notes": ["Spin–orbit coupling is added to the collinear state by second variation. In r²SCAN the spin moments within atomic spheres are Mg1 −0.16, Mg2 −0.18, Mg3 −0.17, Hf −0.64, Fe1 2.64, Fe2 2.67, Fe3 2.58, Fe4 2.65 μB. The magnetic atoms are taken to be those of Fe1, Fe2, Fe3 and Fe4.", "The easy axis comes out as c. Spins at right angles to it, along a, cost 0.0125 meV per magnetic atom more, so K = 0.093 MJ/m³, to within about 0.048 from the k-points and how they are summed. K is too near its error, so which direction is easier isn't settled.", "In meV per magnetic atom, the energy along a less that along c is made of +0.0169 from spin–orbit coupling in second variation with smearing, −0.0046 from removing the smearing and +0.0002 from the dipolar fields between the atoms (without a sample's shape). Half the change in each element's spin–orbit energy is Mg −0.0004, Hf +0.0483, Fe −0.0307. That splits what two elements cause together equally between them, and would add up to the first part if second order were exact.", "Orbital moments are means over a site's atoms, projected on orthogonalised (Löwdin) atomic orbitals, in second variation, and positive where parallel to the atom's spin.", "The anisotropy field 2|K|/M would be 0.189 T and the hardness 0.28, but no field, magnetic hardness or energy product is given as a value, since K's sign isn't settled.", "The elements' parts nearly cancel, so second variation may be far off a self-consistent result.", "The dipolar part is summed over the spin density of the run without spin–orbit coupling. It leaves out each atom's field on itself, taking an atom to be all the points that lie nearest to it. With touching spheres as the atoms, it would be +0.0001 meV per magnetic atom, in place of +0.0002.", "In its projected form, r²SCAN sees the spin density only along the direction that is being tested, so a tilt of the spins away from that direction has no exchange field. Symmetry lets the spins cant when they lie along some of these directions. The projected form leaves out the energy of that canting, which can exceed the whole anisotropy, and reverse its sign.", "The finest k-mesh has 2,048 points. The directions' energies are summed on it by tetrahedra, which have no smearing but converge more slowly with the k-mesh. The density, the spin and orbital moments and the elements' shares have a Gaussian smearing of 0.1 eV. The PAW data and the cutoff, of 561 eV, are the defaults of the DFT code."]}, "run_times": {"this_property": ["r²SCAN single point (12 atoms, 256 k-points, spin-polarised): 74 s on 4 vCPUs (Intel Xeon).", "NumPy and SciPy, dipolar sum over the spin density: 10 s on 4 vCPUs (Intel Xeon).", "r²SCAN single point with force-theorem magnetic anisotropy, continued from the converged state (12 atoms, 256 k-points, 2,048-point k-mesh for the non-self-consistent bands, spin-polarised): 14 min on 4 vCPUs (Intel Xeon).", "Together these used 64 vCPU-minutes."]}}